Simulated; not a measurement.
{"formula": "Ag3Cu2F7", "space_group": "I4/mmm", "property": "Bader charges", "method": {"name": "r²SCAN+U (U = 3 eV on Cu), with Bader's analysis of the density", "program": "our DFT code", "known_error": "In our tests on over 100 crystals, our DFT code's and VASP's mean charges of an element differed by 0.01 e in the median, and by about 0.3 e at most, in perchlorates, where our DFT code's match a calculation with all the electrons."}, "notes": ["A Bader charge is not an oxidation state: in a salt it's usually smaller, and in an alloy it also counts how the atoms share the space.", "Our own script averages the atoms' charges, and gives any maximum of the density on a bond between two like atoms of a non-metal or metalloid to those atoms.", "The remaining notes are on the crystal's structure and ground state.", "In our tests on five chlorides and bromides, the gap in r²SCAN with a U was up to 1.5 eV too narrow. We have tested no fluoride, whose gap may be several eV too narrow.", "r²SCAN+U can choose the wrong magnetic order, or give one to a crystal that really has none.", "Where Cu is beyond divalent, the gap and the moments can be false: r²SCAN with a U gave both to LaCuO₃, whose films are paramagnetic metals (Wang et al., arXiv:2504.07369, 2025)."], "values": {"mean_charges_e": {"Ag": 0.81, "Cu": 1.45, "F": -0.76}, "mean_basin_volumes_Å3": {"Ag": 19.1, "Cu": 8.1, "F": 12.1}}, "structure": {"cell": {"a": 4.102, "c": 18.81}, "sites": [["Ag", "2a", 0, 0, 0], ["Ag", "4e", 0, 0, 0.1792], ["Cu", "4e", 0, 0, 0.3993], ["F", "2b", 0, 0, 0.5], ["F", "4e", 0, 0, 0.2998], ["F", "8g", 0, 0.5, 0.0959]], "relaxed_in": "r²SCAN+U (U = 3 eV on Cu)", "starting_structure": "a calculated one from the Alexandria database"}, "ground_state": {"method": "r²SCAN+U", "program": "our DFT code", "energy_above_hull_meV_per_atom": 51, "magnetic_order": "antiferromagnetic"}, "run_times": {"this_property": ["Our DFT code, r²SCAN+U single point with Bader charges (24 atoms, 128 k-points, spin-polarised): 48 s on 16 vCPUs (AMD EPYC)."]}}